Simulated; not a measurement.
{"formula": "In2TeSe2", "space_group": "I4_1md", "property": "piezoelectric response", "method": {"name": "r²SCAN+rVV10, from the Berry phases and stresses of strained cells, the Born charges and the vibrations at Γ, at 0 K, with the response to a field in r²SCAN", "program": "dft", "known_error": "In our tests of r²SCAN on three crystals like wurtzite, d₃₃ was 2 to 20% from the measured one, and a soft crystal's coefficients, or those whose electrons' and atoms' parts largely cancel, can be much further off."}, "notes": ["The coefficients are the independent ones of one domain, in Voigt's notation, with x along a and y in the plane of a and b. e is for a held strain, and d for a free crystal.", "The values leave out spin–orbit coupling.", "The remaining notes are on the crystal's structure and ground state.", "The gap in r²SCAN+rVV10 is typically 20 to 30% too narrow, by our tests.", "With spin–orbit coupling a gap in r²SCAN+rVV10 is usually too narrow, so it needn't be nearer the real one than the gap without."], "caution": "Some of these results are doubtful; see the notes after them.", "values": {"largest_longitudinal_e_C_per_m2": 0.13, "largest_longitudinal_d_pC_per_N": 6.5, "largest_shear_d_pC_per_N": 9.9, "size_of_hydrostatic_d_pC_per_N": 1.3, "largest_longitudinal_g_mV_m_per_N": 94.5, "largest_thickness_coupling_k2_percent": 0.8, "largest_shear_thickness_coupling_k2_percent": 1.9, "largest_clamped_film_e31f_C_per_m2": 0.17, "largest_harvesting_figure_GPa": 0.4, "e_C_per_m2": {"e15": -0.11, "e31": -0.13, "e33": 0.13}, "d_pC_per_N": {"d15": -8.4, "d31": -3.9, "d33": 6.5}, "elastic_constants_GPa": {"C11": 38.9, "C12": 9.6, "C13": 9.1, "C33": 30.6, "C44": 12.8, "C66": 6.9}}, "structure": {"cell": {"a": 7.698, "c": 11.449}, "sites": [["In", "8b", 0, 0.23, 0], ["Te", "4a", 0, 0, 0.5946], ["Se", "8b", 0, 0.2457, 0.2263]], "relaxed_in": "r²SCAN+rVV10", "starting_structure": "a calculated one, made by putting other elements into a structure from the Materials Project or the Crystallography Open Database and relaxing it with the learned potential PET-OMat"}, "ground_state": {"method": "r²SCAN+rVV10", "program": "dft", "energy_above_hull_meV_per_atom": 7, "magnetic_order": "none"}, "notes_on_the_results": {"notes": ["The longitudinal e is largest in size along c, at +0.13 C/m². Of that, −0.46 comes from the electrons with the atoms held, and +0.59 from the atoms' shifts, to which the vibration at 192 cm⁻¹ (70% Se and 30% In, by kinetic energy) gives +0.48.", "A plate's most nearly longitudinal thickness vibration has a coupling k² of up to 0.8%, with the plate's normal along c. Along it, the static permittivity with the cell held is 7.5, and the stiffness against stretching is 31 GPa. A shear thickness vibration's k² is up to 1.9%, with the normal along (x, y, z) = (0.35, 0.35, 0.87).", "In a film that its substrate holds in the plane, the transverse coefficient e₃₁,f, which is the charge on its faces for a stretch in the plane, is up to 0.17 C/m² in size, with the film's normal along c. The harvesting figure e₃₁,f²/ε is up to 0.4 GPa, with the normal along c, where the film's relative permittivity is 7.6.", "In size, the largest longitudinal d is 6.5 pC/N, along c. The largest voltage coefficient g of a plate with electrodes on its faces, which is d over the free crystal's permittivity, both along its normal, is 94.5 mV m/N, along c. The largest shear coefficient of any cut is 9.9 pC/N in size, with the field along any direction 31° from c, and the shear in a plane that contains the field. The hydrostatic coefficient, which is the polarisation that an equal pressure on all sides gives, is 1.3 pC/N in size. For a field along the polar axis, in whichever sense gives the larger result, the least of the three principal strain coefficients is −3.9 pC/N.", "The electrons' and the atoms' parts largely cancel, so e and the figures that follow from it are rough."]}, "run_times": {"this_property": ["r²SCAN+rVV10 finite-difference Γ-point phonons with their ground state (10 atoms, 75 k-points): 5.5 min on 16 vCPUs (Intel Xeon).", "r²SCAN DFPT permittivity and Born charges with their ground state (10 atoms, 75 k-points, 144-point k-mesh for the field's response in a reduced basis): 2.8 min on 16 vCPUs (AMD EPYC).", "r²SCAN+rVV10 single point with Berry-phase polarisation, 3 runs (10 atoms, 5×5×5 k-mesh): 77 to 87 s each on 4 vCPUs (AMD EPYC), summing to 4.2 min.", "r²SCAN+rVV10 single point with Berry-phase polarisation, 2 runs (10 atoms, 5×5×5 k-mesh): 35 to 45 s each on 16 vCPUs (AMD EPYC).", "Together these used 2.9 vCPU-hours."]}}